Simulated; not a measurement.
{"material": "amorphous Ge₄₉Sb₁₈Se₃₃", "family": "selector and phase-change alloys", "design": {"base": "Ge", "second": "Sb", "second_percent": 18, "third": "Se", "third_percent": 33, "fourth": null, "fourth_percent": 0}, "nominal_atomic_percent": {"Ge": 49.0, "Sb": 18.0, "Se": 33.0}, "method": "One cell of this glass, which learned potentials quenched from the melt and DFT then relaxed. One cell's values scatter about the glass's. The melts were cooled under a load, which was chosen to bring six trial glasses near their measured densities. So fast a quench leaves more disorder than a real glass has, and the composition may really crystallise or unmix. VASP then calculated the cells in r²SCAN+rVV10 at one k-point, without spin. A cell counts as relaxed if no force is over 0.15 eV/Å. A learned potential proposes how the ions follow a strain or a field, and directions in which it slides are pinned. That can leave one cell's modulus a fifth too high. The moduli are Voigt's averages, an upper bound. Neighbours are counted within 0.4 Å of the sum of their covalent radii but not across four-membered rings, and their means are over the atoms. The mean bond length averages each kind of bond's median. The formation energy is from the elements' crystals and molecules, whose runs had their own cutoff and k-meshes, with no correction. The electrons' responses are plain r²SCAN's. The spectrum is of independent electrons on a finer mesh, with the empty bands raised by HSE06's shift. Tauc's line is fitted where α is 100,000 to 400,000 per cm. The index is at 1550 nm, from that spectrum alone. The index leaves out the defects' absorption, below the Tauc gap or under 0.25 eV in r²SCAN. A nearly gapless cell's index can be a fifth from the others'.", "check_against_measurements": {"summary": "Against measurements on chalcogenide films and glasses, this method's mean error, and its root-mean-square error in a change, were: density 3% low and 4% (32 cases, and 1 with no value); Young's modulus 14% low and 20% (32 cases); index 7% high and 11% (18 cases); dielectric constant κ 4% high and 24% (8 cases, and 2 with no value); Tauc gap 22% low and 29% (27 cases). Over amorphous materials of all sorts, they were 1% high and 2% for 50 bond lengths, and 1% high and 13% for 53 coordination numbers. Between like materials the Tauc gap did no better than predicting no change. There were too few cases to judge dielectric constant κ. No formation energy or thermal conductivity was compared.", "properties": {"density": {"bar": "met", "least_change_taken_as_resolved": "10%"}, "Young's modulus": {"bar": "missed, with an error in a change of 20%, against a bar of 13% and 44% for predicting no change", "least_change_taken_as_resolved": "22%"}, "refractive index": {"bar": "missed, with an error in a change of 11%, against a bar of 3.5% and 22% for predicting no change", "least_change_taken_as_resolved": "13%"}, "mean bond length": {"bar": "missed, with an error in a change of 2.7% among films, against a bar of 2% and 22% for predicting no change", "least_change_taken_as_resolved": "4%"}, "mean coordination number": {"bar": "missed, with an error in a change of 13% (15% among films), against a bar of 10% and 69% for predicting no change", "least_change_taken_as_resolved": "17%"}}, "failed": {"Tauc gap, between like materials": "an error in a change of 29%, against a bar of 9% and 24% for predicting no change"}}, "atoms_in_the_cell": {"Ge": 49, "Sb": 18, "Se": 33}, "density_g_per_cm3": 5.18, "youngs_modulus_gpa": 41.195, "mean_coordination": 3.16, "mean_bond_length_angstrom": 2.544, "formation_energy_ev_per_atom": -0.02, "static_dielectric_constant": 24.535, "refractive_index": 4.539, "tauc_gap_ev": 0.489, "bulk_modulus_gpa": 29.372, "shear_modulus_gpa": 16.267, "electronic_dielectric_constant": 16.296, "hse06_gap_between_levels_at_gamma_ev": 0.633, "failures": [], "structure_from_the_learned_potential": {"cubic_cell_side_angstrom": 13.888, "positions_angstrom": {"Ge": [[12.235, 7.869, 4.531], [10.371, 10.574, 12.818], [4.713, 10.346, 12.361], [9.399, 13.564, 9.787], [11.201, 4.372, 7.904], [13.032, 13.689, 6.21], [10.22, 1.886, 10.384], [8.755, 8.981, 3.927], [0.061, 12.621, 10.444], [5.998, 3.202, 11.15], [1.219, 6.872, 0.831], [3.93, 1.435, 2.173], [7.585, 8.806, 1.692], [5.475, 7.599, 1.356], [9.239, 0.877, 2.026], [4.823, 7.913, 12.87], [2.704, 6.666, 12.635], [5.456, 2.912, 7.361], [10.993, 1.059, 5.297], [1.394, 6.484, 6.827], [9.876, 3.189, 6.142], [13.007, 5.366, 6.51], [9.805, 5.485, 9.648], [1.865, 2.296, 7.274], [9.089, 7.082, 5.545], [10.303, 5.146, 12.024], [8.111, 13.842, 7.73], [8.544, 11.432, 4.378], [8.266, 6.026, 13.072], [5.631, 5.216, 2.078], [6.679, 6.917, 11.373], [12.233, 1.768, 13.811], [10.349, 2.78, 12.646], [12.898, 10.272, 13.485], [5.457, 10.278, 5.946], [6.269, 4.541, 4.353], [11.471, 12.211, 9.612], [8.76, 4.774, 4.572], [2.277, 8.837, 7.464], [5.672, 2.11, 3.947], [2.086, 7.219, 3.234], [9.611, 12.98, 6.012], [7.673, 4.406, 0.951], [12.818, 13.613, 12.597], [1.795, 7.277, 10.387], [12.351, 12.847, 2.609], [7.904, 2.371, 7.355], [0.576, 3.298, 3.57], [13.444, 8.619, 10.07]], "Sb": [[0.575, 12.506, 4.242], [4.484, 0.045, 13.695], [6.957, 11.358, 1.029], [7.063, 13.318, 11.076], [3.731, 4.197, 12.694], [2.509, 5.075, 4.809], [12.892, 5.388, 0.736], [1.606, 2.767, 11.447], [7.358, 10.719, 12.174], [5.809, 12.737, 8.518], [4.897, 5.406, 6.479], [3.279, 3.99, 1.605], [3.97, 9.105, 2.944], [8.494, 7.84, 9.458], [8.04, 1.975, 13.772], [4.041, 8.397, 9.403], [11.793, 1.603, 2.628], [9.597, 12.097, 1.964]], "Se": [[0.293, 3.191, 13.831], [6.81, 10.367, 7.88], [13.692, 2.952, 5.941], [11.004, 9.165, 3.022], [0.282, 9.941, 8.098], [3.467, 11.566, 0.152], [5.522, 5.326, 10.025], [10.468, 13.086, 12.795], [1.87, 5.304, 8.928], [0.171, 9.0, 1.239], [13.761, 12.394, 0.619], [12.177, 2.587, 9.189], [10.782, 10.058, 10.386], [0.54, 10.353, 11.632], [9.245, 7.942, 0.19], [3.141, 10.724, 6.191], [5.558, 8.184, 4.822], [0.977, 0.118, 7.778], [0.581, 8.636, 4.62], [7.91, 1.105, 4.068], [1.753, 1.012, 3.346], [11.55, 11.804, 7.092], [3.631, 10.795, 10.283], [9.586, 4.822, 2.354], [8.397, 3.36, 9.605], [12.295, 5.511, 4.183], [12.3, 6.411, 12.332], [7.451, 6.794, 7.273], [4.656, 1.972, 9.428], [2.285, 0.421, 12.233], [11.116, 7.856, 6.673], [6.187, 11.965, 4.444], [4.543, 1.255, 5.902]]}}, "structure_relaxed_by_dft": {"cubic_cell_side_angstrom": 13.888, "positions_angstrom": {"Ge": [[12.244, 8.018, 4.546], [10.287, 10.562, 12.758], [4.634, 10.3, 12.315], [9.353, 13.566, 9.769], [11.147, 4.485, 7.903], [12.932, 13.725, 6.389], [10.231, 1.905, 10.34], [8.791, 9.008, 3.892], [13.88, 12.559, 10.377], [5.937, 2.985, 11.14], [1.337, 6.807, 0.839], [4.001, 1.092, 2.223], [7.551, 8.827, 1.702], [5.47, 7.575, 1.392], [9.29, 0.849, 1.987], [4.81, 7.874, 12.908], [2.761, 6.522, 12.629], [5.373, 2.921, 7.356], [10.995, 1.14, 5.321], [1.41, 6.505, 6.81], [9.809, 3.214, 6.191], [12.992, 5.484, 6.568], [9.789, 5.563, 9.673], [1.914, 2.11, 6.557], [9.097, 7.158, 5.569], [10.361, 5.131, 12.041], [8.028, 0.005, 7.744], [8.544, 11.467, 4.365], [8.289, 5.988, 13.092], [5.662, 5.188, 2.095], [6.617, 6.803, 11.446], [12.343, 1.775, 13.81], [10.417, 2.734, 12.623], [12.889, 10.197, 13.597], [5.46, 10.323, 5.997], [6.312, 4.499, 4.35], [11.407, 12.172, 9.589], [8.78, 4.838, 4.596], [2.261, 8.833, 7.481], [5.85, 2.055, 3.788], [2.084, 7.186, 3.252], [9.553, 13.057, 6.011], [7.723, 4.406, 0.986], [12.829, 13.575, 12.582], [1.835, 7.253, 10.399], [12.288, 12.749, 2.722], [7.828, 2.448, 7.447], [0.268, 3.237, 3.544], [13.412, 8.489, 10.111]], "Sb": [[0.504, 12.693, 4.381], [4.541, 0.019, 13.463], [6.768, 11.363, 1.087], [7.0, 13.406, 11.142], [3.878, 4.103, 12.798], [2.419, 5.0, 4.791], [13.031, 5.266, 0.74], [1.915, 2.745, 11.192], [7.276, 10.783, 12.195], [5.734, 12.741, 8.586], [4.841, 5.374, 6.391], [3.428, 3.74, 1.693], [3.936, 9.124, 2.945], [8.35, 7.905, 9.576], [8.061, 1.986, 13.777], [4.102, 8.287, 9.33], [11.854, 1.524, 2.641], [9.474, 12.03, 1.867]], "Se": [[0.439, 3.162, 13.665], [6.881, 10.425, 7.905], [13.465, 3.115, 5.943], [11.052, 9.216, 2.927], [0.223, 9.855, 8.12], [3.375, 11.61, 0.005], [5.468, 5.196, 10.088], [10.469, 13.075, 12.758], [1.818, 5.296, 8.902], [0.829, 9.114, 0.964], [13.724, 12.374, 0.662], [12.188, 2.724, 9.199], [10.769, 9.98, 10.327], [0.4, 10.383, 11.606], [9.211, 7.948, 0.192], [3.136, 10.778, 6.287], [5.521, 8.223, 4.858], [0.902, 0.293, 7.877], [0.605, 8.731, 4.564], [8.152, 1.222, 4.067], [1.681, 1.17, 4.115], [11.486, 11.79, 7.103], [3.641, 10.71, 10.175], [9.649, 4.842, 2.375], [8.397, 3.443, 9.682], [12.262, 5.671, 4.244], [12.359, 6.418, 12.403], [7.43, 6.925, 7.296], [4.412, 1.943, 9.374], [2.306, 0.39, 12.109], [11.079, 8.076, 6.669], [6.17, 11.968, 4.419], [4.85, 1.155, 5.815]]}}, "run_times": ["melt and quench on a learned NEP in LAMMPS, and an anneal on PET-MAD-S 1.6, 6 runs (100 atoms): 858 to 1,208 s each on 4 vCPUs (AMD EPYC, Intel Xeon).", "r²SCAN+rVV10 relaxation in VASP, 6 runs (100 atoms): 384 to 1,042 s each on 16 vCPUs (AMD EPYC, Intel Xeon).", "r²SCAN response to a field in VASP, 2 runs (100 atoms): 2,847 to 3,510 s each on 16 vCPUs (AMD EPYC).", "r²SCAN+rVV10 force constants in VASP, 2 runs (100 atoms): 603 to 645 s each on 16 vCPUs (AMD EPYC).", "r²SCAN+rVV10 elastic constants in VASP, 6 runs (100 atoms): 692 to 1,284 s each on 16 vCPUs (AMD EPYC).", "HSE06 levels in VASP, 4 runs (100 atoms): 99 to 314 s each on 16 vCPUs (AMD EPYC, Intel Xeon).", "r²SCAN optical spectrum in VASP, 4 runs (100 atoms): 295 to 666 s each on 16 vCPUs (AMD EPYC, Intel Xeon).", "r²SCAN response to a field in VASP, with no result, 2 runs: 82 to 91 s each on 16 vCPUs (AMD EPYC)."]}